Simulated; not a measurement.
{"material": "amorphous SiO₂/largely crystalline HfO₂ with an oxide layer of Sn, at 3.6×10¹⁴ cations/cm²", "family": "thinner and thicker dipole layers between amorphous silica and largely crystalline hafnia", "design": {"dopant": "Sn", "codopant": null, "share": 50, "cations": 4}, "added_cations_1e14_per_cm2": {"Sn": 3.63}, "method": "Learned potentials made this structure. NEP89 quenched the two films, and PET-MAD relaxed them, and then, with every mass set to 25 u, melted the middle of the stack at 5000 K, held it at 3200 K for 4.5 ps, cooled it to 1400 K in 9 ps and then to 100 K, and relaxed it. r²SCAN at 500 eV (PAW, Γ point, dipole correction) then relaxed it for up to 12 steps, towards 0.12 eV/Å. Atoms tagged 0 stayed where the potentials put them, and those tagged 2 moved as one body. The undoped stacks' and crystalline oxides' values were calculated beforehand in the DFT code, with the same PAW files. A threshold shift is the vacuum step of a blank, which is the same stack with a layer of HfO₂, less this stack's. The blank's layer has as many cations as this one. What HSE06 adds to the blank is taken from a blank with eight. No cell was tested for whether bonds still join the silica to the hafnia.", "check_against_measurements": "At this dose the method failed its check. With La, Al and Y, mean shifts from the blank were 0.165 V off, where predicting no shift gives 0.166, though the three came out in the measured order. From the stack with no layer, which wasn't the check's zero, they were 0.05 V off. The measured values were interpolated or scaled from other doses, and the other elements and quantities are unchecked at this one. No measured shift was compared for Sn.", "limits": "There is no silicon channel, gate metal or fixed charge, and the layer was put at the interface by hand. The potentials have no explicit long-range electrostatics. PET-MAD's energies favour large dipoles more than r²SCAN's do, so it probably exaggerates differences between layers. The slab's free faces can set its gap. The melt's height is fixed by an assumed volume for each oxide, which the added thickness mostly repeats.", "note": "This is one small glass. Its step scatters from glass to glass by 0.6 to 1.2 V, depending on the layer, so only the mean of many is a prediction. A state's shares are as the DFT code divides it among the atoms, and another division would give other shares.", "zero_of_the_shifts": "The blank only adds HfO₂ to HfO₂, which should shift nothing, yet its vacuum step lies 0.21 ± 0.05 V from that of the stack with no layer, for an unknown cause. So the zero of these shifts is unsure by about that much, and those from the blank were mostly more negative than the measured ones. This layer's mean shift is negative from the blank and positive from the stack with no layer, so the calculation doesn't show which way it moves a threshold.", "threshold_shift_of_all_cells_V": {"mean": -0.082, "standard_error": 0.066, "cells": 118, "mean_from_the_stack_with_no_layer": 0.111}, "r2SCAN": {"vacuum_step_hafnia_less_silica_eV": -2.391, "slab_gap_eV": 3.241, "highest_filled_state_shares": {"Si": 0.03, "O": 0.96, "Hf": 0.01, "Sn": 0.0}, "lowest_empty_state_shares": {"Si": 0.03, "O": 0.58, "Hf": 0.06, "Sn": 0.33}, "threshold_shift_V": 0.452, "largest_force_left_eV_per_angstrom": 0.091, "dopants": {"Sn": {"effective_coordination_number": 4.9, "oxygen_bond_angstrom": 2.022, "share_of_its_oxygens_on_Si": 0.24, "share_of_its_oxygens_on_Hf": 0.76}}, "Si_O_Si_bridges": 43, "oxygens_on_one_Si": 10, "O_O_bonds": 0}, "structure_from_the_learned_potentials": {"cell_angstrom": [10.5, 10.5, 28.0], "elements": "Si O O Si O O O O O O O O O O Si O O O O Si O Si O Si O O O Si O O Si O Si Si O O O O O Si O O Si Si Si Si Si O O O O O O Si Si O O O Si Si Si Si O O O O O O Si Si O O O O O Hf O O Hf Hf O O O Hf Hf O Hf O Hf O O Hf O O O O O O O O O O Hf Hf O Hf O Hf Hf Hf O O Hf O O O O O O O O Hf O O O O O O Hf O O Hf O Hf Hf O Hf O Hf Hf Hf O O O O Sn O O O Sn Sn Sn O O O O", "tags": "011000001100101101111111010100100110011011101011111001101100001100000110122221121212221222111222221221211121111121112211121121211222111122212122111111111111", "positions_angstrom": [[5.218, 5.362, 7.995], [1.37, 5.969, 11.394], [8.005, 3.712, 9.404], [4.324, 3.213, 6.106], [1.137, 1.319, 5.922], [6.629, 0.207, 6.124], [0.399, 10.289, 8.076], [4.559, 6.758, 7.436], [1.546, 5.55, 8.83], [0.097, 4.807, 19.063], [2.836, 3.386, 5.464], [2.194, 7.564, 6.652], [0.948, 8.049, 9.767], [7.838, 1.337, 8.242], [1.534, 3.9, 9.052], [9.655, 5.968, 9.96], [4.456, 1.588, 6.235], [9.11, 9.132, 9.894], [6.55, 5.392, 11.928], [9.595, 0.926, 12.032], [5.359, 5.362, 9.585], [4.232, 9.969, 9.375], [3.166, 0.371, 10.232], [5.727, 1.958, 11.835], [0.028, 6.51, 5.503], [7.608, 7.741, 11.76], [10.154, 7.907, 7.657], [0.74, 6.455, 9.979], [5.563, 3.87, 5.23], [4.366, 4.037, 7.528], [2.135, 4.429, 14.529], [4.326, 9.26, 6.283], [7.028, 4.199, 5.932], [9.314, 4.636, 9.061], [8.457, 10.196, 12.225], [3.38, 8.829, 8.648], [7.637, 2.713, 6.14], [4.95, 9.364, 10.723], [2.908, 9.287, 12.545], [1.472, 2.885, 6.2], [3.874, 5.533, 11.756], [10.127, 8.14, 12.188], [7.133, 6.608, 12.812], [0.607, 7.782, 6.334], [2.436, 4.766, 11.641], [0.201, 0.11, 6.455], [8.824, 8.762, 11.49], [5.043, 3.345, 11.402], [0.47, 7.608, 14.737], [6.648, 2.044, 13.127], [1.816, 7.637, 17.136], [1.792, 2.91, 7.792], [9.182, 0.542, 6.143], [5.244, 4.91, 11.136], [7.922, 2.066, 9.696], [9.522, 5.233, 7.553], [6.587, 1.602, 10.492], [2.441, 3.714, 10.384], [10.381, 8.952, 8.889], [7.81, 1.194, 6.64], [5.103, 0.162, 6.676], [3.623, 8.076, 7.222], [10.491, 3.574, 9.388], [9.178, 1.657, 10.641], [5.194, 0.178, 8.284], [0.514, 9.245, 5.619], [6.644, 5.122, 7.227], [0.252, 3.848, 5.727], [9.777, 5.136, 5.966], [3.819, 10.211, 11.624], [2.007, 3.969, 12.981], [8.309, 4.967, 5.244], [9.029, 4.989, 16.833], [5.468, 8.57, 20.945], [5.469, 5.851, 20.761], [1.971, 7.105, 22.343], [1.97, 5.852, 20.761], [1.988, 4.987, 17.296], [8.937, 6.285, 18.62], [5.466, 1.85, 22.334], [7.353, 9.889, 19.032], [3.716, 0.557, 22.699], [3.696, 9.942, 19.122], [7.217, 9.687, 21.231], [0.218, 4.442, 21.249], [1.965, 3.325, 20.952], [1.014, 9.175, 13.176], [7.215, 2.997, 22.768], [8.965, 1.85, 22.337], [8.968, 3.328, 20.956], [9.351, 2.536, 17.788], [3.551, 3.564, 17.345], [7.013, 1.853, 18.546], [7.217, 8.251, 22.765], [1.961, 0.601, 20.748], [8.972, 5.856, 20.767], [8.965, 0.603, 20.748], [1.97, 8.572, 20.945], [0.027, 7.379, 18.947], [0.216, 2.996, 22.77], [5.466, 0.599, 20.747], [7.498, 2.412, 15.772], [3.718, 4.44, 21.241], [2.1, 0.752, 18.63], [4.896, 6.922, 16.66], [5.387, 5.991, 18.487], [3.72, 8.253, 22.764], [3.615, 8.645, 17.266], [7.782, 1.111, 14.38], [1.807, 6.388, 18.723], [7.337, 4.733, 19.036], [3.804, 4.634, 19.112], [5.469, 7.103, 22.344], [9.087, 7.528, 16.58], [2.039, 10.088, 17.086], [5.513, 9.63, 17.235], [7.215, 0.555, 22.704], [3.721, 5.808, 22.716], [4.06, 1.779, 18.109], [3.519, 8.75, 15.253], [2.813, 5.891, 14.484], [3.719, 9.688, 21.227], [7.111, 7.211, 18.298], [3.733, 7.225, 18.85], [7.219, 5.808, 22.721], [9.173, 10.026, 17.131], [8.969, 8.574, 20.953], [0.26, 0.005, 19.13], [8.929, 0.764, 18.674], [5.468, 3.324, 20.95], [0.226, 5.809, 22.724], [1.965, 1.85, 22.336], [0.51, 10.11, 14.832], [5.513, 0.514, 18.668], [7.472, 8.913, 16.941], [7.382, 9.785, 15.192], [0.22, 9.69, 21.229], [0.213, 0.555, 22.704], [8.971, 7.107, 22.349], [0.385, 8.942, 16.369], [7.218, 4.442, 21.246], [1.663, 2.487, 17.768], [3.716, 2.997, 22.765], [0.223, 8.253, 22.763], [8.28, 5.999, 13.794], [4.314, 7.08, 14.733], [9.392, 1.732, 13.415], [0.533, 0.224, 11.995], [5.523, 4.302, 17.167], [0.287, 3.832, 17.257], [7.416, 3.462, 17.403], [9.686, 6.161, 15.109], [4.581, 0.925, 12.347], [5.938, 7.208, 13.726], [2.994, 3.411, 15.42], [0.535, 4.511, 15.164]]}, "structure_after_r2SCAN": {"cell_angstrom": [10.5, 10.5, 28.0], "elements": "Si O O Si O O O O O O O O O O Si O O O O Si O Si O Si O O O Si O O Si O Si Si O O O O O Si O O Si Si Si Si Si O O O O O O Si Si O O O Si Si Si Si O O O O O O Si Si O O O O O Hf O O Hf Hf O O O Hf Hf O Hf O Hf O O Hf O O O O O O O O O O Hf Hf O Hf O Hf Hf Hf O O Hf O O O O O O O O Hf O O O O O O Hf O O Hf O Hf Hf O Hf O Hf Hf Hf O O O O Sn O O O Sn Sn Sn O O O O", "tags": "011000001100101101111111010100100110011011101011111001101100001100000110122221121212221222111222221221211121111121112211121121211222111122212122111111111111", "positions_angstrom": [[5.218, 5.362, 7.995], [1.33, 6.034, 11.373], [8.003, 3.782, 9.37], [4.324, 3.213, 6.106], [1.137, 1.319, 5.922], [6.629, 0.207, 6.124], [0.399, 10.289, 8.076], [4.559, 6.758, 7.436], [1.566, 5.578, 8.809], [0.511, 5.89, 19.003], [2.836, 3.386, 5.464], [2.194, 7.564, 6.652], [0.959, 8.079, 9.768], [7.838, 1.337, 8.242], [1.551, 3.925, 9.051], [9.651, 6.031, 9.934], [4.456, 1.588, 6.235], [9.175, 9.204, 9.93], [6.536, 5.651, 12.026], [9.672, 1.155, 11.896], [5.506, 5.439, 9.561], [4.251, 9.958, 9.377], [3.244, 0.402, 10.267], [5.777, 2.202, 11.841], [0.028, 6.51, 5.503], [7.722, 7.94, 11.747], [10.154, 7.907, 7.657], [0.74, 6.484, 9.938], [5.563, 3.87, 5.23], [4.366, 4.037, 7.528], [2.435, 5.17, 14.471], [4.326, 9.26, 6.283], [7.028, 4.199, 5.932], [9.323, 4.684, 9.058], [8.586, 10.432, 12.188], [3.38, 8.829, 8.648], [7.637, 2.713, 6.14], [5.039, 9.413, 10.72], [3.104, 9.423, 12.623], [1.472, 2.885, 6.2], [3.888, 5.792, 11.538], [10.205, 8.4, 12.379], [7.193, 6.887, 12.838], [0.607, 7.782, 6.334], [2.504, 4.94, 11.585], [0.201, 0.11, 6.455], [8.934, 8.969, 11.544], [5.048, 3.567, 11.411], [0.816, 8.191, 14.812], [6.659, 2.504, 13.139], [2.353, 8.543, 16.943], [1.792, 2.91, 7.792], [9.182, 0.542, 6.143], [5.302, 5.126, 11.128], [7.924, 2.148, 9.636], [9.522, 5.233, 7.553], [6.628, 1.773, 10.529], [2.439, 3.785, 10.416], [10.381, 8.952, 8.889], [7.81, 1.194, 6.64], [5.103, 0.162, 6.676], [3.623, 8.076, 7.222], [10.51, 3.642, 9.407], [9.236, 1.725, 10.461], [5.194, 0.178, 8.284], [0.514, 9.245, 5.619], [6.644, 5.122, 7.227], [0.252, 3.848, 5.727], [9.777, 5.136, 5.966], [3.996, 10.331, 11.635], [2.271, 4.364, 13.078], [8.309, 4.967, 5.244], [9.4, 5.968, 16.803], [5.895, 9.723, 20.883], [5.896, 7.004, 20.699], [2.398, 8.259, 22.281], [2.397, 7.005, 20.699], [2.392, 5.987, 17.211], [9.326, 7.317, 18.527], [5.893, 3.003, 22.272], [7.76, 10.96, 18.998], [4.143, 1.71, 22.637], [4.11, 11.015, 19.068], [7.644, 10.841, 21.169], [0.645, 5.596, 21.187], [2.392, 4.478, 20.89], [1.17, 9.572, 13.153], [7.642, 4.15, 22.706], [9.392, 3.003, 22.275], [9.395, 4.482, 20.894], [9.769, 3.544, 17.733], [3.977, 4.587, 17.307], [7.428, 2.867, 18.412], [7.644, 9.405, 22.703], [2.388, 1.755, 20.686], [9.399, 7.01, 20.705], [9.392, 1.756, 20.686], [2.397, 9.725, 20.883], [0.451, 8.452, 18.592], [0.642, 4.15, 22.708], [5.893, 1.752, 20.685], [7.931, 3.53, 15.638], [4.145, 5.593, 21.179], [2.503, 1.748, 18.548], [5.167, 7.823, 16.588], [5.775, 7.062, 18.413], [4.146, 9.407, 22.702], [4.036, 9.694, 17.156], [8.038, 2.054, 14.371], [2.282, 7.408, 18.605], [7.772, 5.776, 18.98], [4.167, 5.759, 19.048], [5.896, 8.257, 22.282], [9.303, 8.456, 16.395], [2.36, 11.016, 17.056], [5.921, 10.627, 17.217], [7.642, 1.709, 22.642], [4.148, 6.962, 22.654], [4.468, 2.788, 18.002], [4.056, 9.742, 15.162], [3.06, 6.642, 14.212], [4.146, 10.842, 21.165], [7.496, 8.256, 18.292], [4.154, 8.337, 18.802], [7.646, 6.962, 22.659], [9.605, 10.947, 17.127], [9.396, 9.728, 20.891], [0.673, 1.036, 19.108], [9.356, 1.772, 18.599], [5.895, 4.477, 20.888], [0.653, 6.963, 22.662], [2.392, 3.003, 22.274], [0.828, 10.688, 14.744], [5.918, 1.553, 18.605], [7.87, 9.909, 16.914], [7.714, 10.794, 15.199], [0.647, 10.844, 21.167], [0.64, 1.708, 22.642], [9.398, 8.26, 22.287], [0.734, 9.692, 16.383], [7.644, 5.596, 21.184], [2.079, 3.532, 17.817], [4.143, 4.151, 22.703], [0.65, 9.406, 22.701], [8.388, 6.35, 13.847], [4.442, 7.928, 14.663], [9.525, 2.204, 13.116], [0.633, 0.482, 11.893], [5.937, 5.312, 17.159], [0.703, 4.834, 17.232], [7.822, 4.495, 17.327], [9.856, 6.925, 14.964], [4.737, 1.067, 12.339], [6.092, 7.616, 13.754], [3.407, 4.327, 15.435], [0.855, 5.287, 15.15]]}, "run_times": ["melt and quench of 2 cells with the learned potential PET-MAD, 64 runs (156 atoms): 2,024 to 5,084 s each on 4 vCPUs (AMD EPYC, Intel Xeon).", "r²SCAN relaxation, 128 runs (156 atoms): 91 to 918 s each on 16 vCPUs (AMD EPYC, Intel Xeon).", "HSE06 single point, 4 runs (156 atoms): 401 to 711 s each on 16 vCPUs (AMD EPYC, Intel Xeon)."]}